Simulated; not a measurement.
{"formula": "WFe3Si2", "space_group": "P4/mmm", "property": "relaxed structure and formation energy", "method": {"name": "r²SCAN", "program": "dft", "known_error": "On magnetic metals in our tests, it missed measured formation enthalpies by 0.08 eV per atom and volumes by 2% on average. Its competing phases and elements may have used any of our builds. Put on one zero, their energies agreed within 0.13 meV per atom in nine of ten, but about one magnetic run in fifty ended in another state."}, "notes": ["A learned potential took the relaxation's first steps, and DFT finished it. No distortion of lower symmetry was looked for, except any that an order of spins or orbitals brings, so the crystal may be unstable against one.", "The values with spin–orbit coupling rest on a further run, with no atom moved and the spins started along c. All the others leave it out.", "The hull is built from a list of measured and predicted phases of these elements, in the same method. Most of those were relaxed by a learned potential and then loosely by DFT, which in a few left the potential's cell as it was.", "In our tests the cohesive energies of 22 transition metals missed by 0.4 eV per atom on average, and a compound carries its elements' errors in proportion.", "The states at the Fermi level are averaged over about 0.1 eV.", "A label such as Fe1 counts that element's sites, in the structure's order.", "The formation energy is relative to bcc W, ferromagnetic bcc Fe and diamond Si.", "Our list of phases has no other structure of this formula, so none was compared.", "r²SCAN puts the magnetic metals Cr, Fe and Co too low in energy beside many of their compounds, so one that has been made can seem unstable, most of all where that element is among its competing phases. In our tests, the formation energies of CoSb, Co₂P, Zr₂Co, HfCo₂, FeGe, FeSi and Cr₃Si lay about 0.1 to 0.2 eV per atom above measured ones, but those of Pt's alloys with Cr or Fe (CrPt₃, FePt, FePt₃ and Fe₃Pt) lay about as far below.", "r²SCAN can give a metal moments that are too large, or that the real one lacks, and can choose the wrong order."], "values": {"formation_energy_eV_per_atom": -0.11, "energy_above_hull_meV_per_atom": 138, "cohesive_energy_eV_per_atom": 5.33, "band_gap_eV": 0.0, "states_at_fermi_level_per_eV_per_atom": 0.37, "unenhanced_sommerfeld_coefficient_mJ_per_K2_per_mol_of_atoms": 0.87, "density_g_per_cm3": 10.07, "volume_Å3_per_atom": 11.21, "magnetic_order": "antiferromagnetic", "kind_of_order_is_decided_in_this_method": true, "net_moment_μB_per_formula_unit": 0.0, "formation_energy_with_spin_orbit_eV_per_atom": -0.106, "band_gap_with_spin_orbit_eV": 0.0, "states_at_fermi_level_with_spin_orbit_per_eV_per_atom": 0.37, "dimensions_of_bonding": 3, "is_polar": false, "nearest_neighbours_Å": {"Fe–Si": 2.35, "W–Fe": 2.62}, "neighbours": {"W": "8 Fe at 2.62 Å and 4 W at 2.74 Å", "Fe1": "8 Si at 2.38 Å and 6 Fe (2 at 2.72 and 4 at 2.74 Å)", "Fe2": "4 Si at 2.35 Å, 4 W at 2.62 Å and 5 Fe (1 at 2.72 and 4 at 2.74 Å)", "Si": "8 Fe (4 at 2.35 and 4 at 2.38 Å) and 5 Si (4 at 2.74 and 1 at 2.76 Å)"}, "shortest_distances_of_other_pairs_Å": {"W–Si": 3.1}, "lowest_mixture_of_other_formulas": [{"formula": "WFeSi", "space_group": "Cmcm", "share_of_atoms": 0.5, "formation_energy_eV_per_atom": -0.259, "structure_is_from": "our own calculations"}, {"formula": "Fe3Si", "space_group": "Pm-3n", "share_of_atoms": 0.333, "formation_energy_eV_per_atom": -0.217, "structure_is_from": "our own calculations"}, {"formula": "FeSi", "space_group": "P2_13", "share_of_atoms": 0.167, "formation_energy_eV_per_atom": -0.276, "structure_is_from": "the Materials Project"}], "energy_above_that_mixture_meV_per_atom": 138}, "structure": {"cell": {"a": 2.739, "c": 8.962}, "sites": [["W", "1a", 0, 0, 0], ["Fe", "1d", 0.5, 0.5, 0.5], ["Fe", "2h", 0.5, 0.5, 0.1971], ["Si", "2g", 0, 0, 0.3458]], "relaxed_in": "r²SCAN", "before_relaxation": {"source": "a calculated one from the Alexandria database", "space_group": "P4/mmm", "cell": {"a": 2.741, "c": 9.078}, "sites": [["W", "1a", 0, 0, 0], ["Fe", "1d", 0.5, 0.5, 0.5], ["Fe", "2h", 0.5, 0.5, 0.1998], ["Si", "2g", 0, 0, 0.345]]}}, "notes_on_the_results": {"notes": ["The Fe₃Si in the mixture lies 15 meV per atom below a measured form, which is in space group Fm-3m (COD 9015475)."]}, "run_times": {"relaxation_and_ground_state": ["The learned potential PET-OMat, first guess at the structure, which DFT may not use (6 atoms): 16 s on 4 vCPUs (AMD EPYC).", "r²SCAN single point, 24 runs: from 3 s (6 atoms, 484 k-points, light settings) to 33 s (12 atoms, 256 k-points, spin-polarised, light settings) on 4 vCPUs (AMD EPYC), summing to 4.2 min.", "r²SCAN single point, 4 runs (12 atoms, spin-polarised): from 11 s (675 k-points) to 17 s (784 k-points) on 16 vCPUs, summing to 55 s.", "r²SCAN relaxation, 2 runs (6 atoms, 588 k-points): 9 s (6 steps) and 11 s (5 steps) on 4 vCPUs (AMD EPYC).", "r²SCAN relaxation, 10 runs: from 6 s (6 atoms, 486 k-points, spin-polarised, 7 steps) to 25 s (12 atoms, 400 k-points, spin-polarised, 6 steps) on 16 vCPUs, summing to 2.5 min.", "r²SCAN single point, 2 runs (6 atoms, spin-polarised, light settings): 59 s (432 k-points) and 1.7 min (400 k-points) on 4 vCPUs (AMD EPYC).", "r²SCAN single point with band energies (12 atoms, 784 k-points, bands at 157 k-points, spin-polarised): 27 s on 16 vCPUs (Intel Xeon).", "r²SCAN single point with density of states (12 atoms, 144 k-points, 1,152-point k-mesh for the density of states, spin-polarised): 8 s on 16 vCPUs (AMD EPYC).", "r²SCAN+SOC single point with density of states (12 atoms, 144 k-points, 1,152-point k-mesh for the density of states): 19 s on 16 vCPUs (AMD EPYC).", "Together these used 99 vCPU-minutes."]}}